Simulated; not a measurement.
{"conductor": "W (bcc)", "boundary": "Σ5 (310)[001] symmetric tilt boundary", "disorientation_deg": 36.9, "series": ["The resistance of grain boundaries in W (bcc): symmetric tilt about [001]", "The resistance of grain boundaries in W (bcc): the misorientation of the (310) twin, on other planes through [001]", "The resistance of the Σ5 (310)[001] symmetric tilt boundary in cubic conductors"], "method": "Landauer transmission at zero bias between two semi-infinite perfect crystals, from plane-wave PAW DFT in our DFT code, in r²SCAN, PBEsol, LAK (the meta-GGA of Lebeda, Aschebrock and Kümmel) and PBEsol+SOC (with spin–orbit coupling), all on one structure. The junction's potential comes from a slab of 49 atoms, with about 15 Å or more of each crystal, k-points that span 38 Å or more, a Gaussian smearing of 0.1 eV and no search for lower electronic states. The program then solved that slab again with Fermi–Dirac occupations at 300 K, on k-points that it chose for an error of 1% in the resistance (260 inequivalent ones in r²SCAN, where the table of runs counts the first run's). Each crystal's potential comes from a bulk run of its own. The plane waves fade out smoothly around 330 eV in r²SCAN, 330 eV in PBEsol, 570 eV in LAK and 330 eV in PBEsol+SOC. The conductance per area, G, is averaged over the electrons' energies at 300 K, with the atoms at rest, and is summed over 2,286 inequivalent k-points in r²SCAN, which the program refined. With G₁ and G₂ the perfect crystals' ballistic conductances, the specific resistance is 1/G − (1/G₁ + 1/G₂)/2, a formula that takes the arriving electrons' directions to be randomised. 1 fΩ m² is 10⁻¹⁵ Ω m².", "structure_found_by": "The clean boundary is flat, ordered and at 0 K. 2,115 trials on interatomic potentials, ranked by the learned potential PET-MAD, proposed its forms. r²SCAN relaxed the best in a periodic bicrystal, whose boundaries are about 13 Å apart, and this is the lowest that ended soundly, or the simplest that ties with it. It was then set between two perfect crystals at r²SCAN's lattice, which were held at the offset of that bicrystal's grains, and r²SCAN relaxed the 19 Å between them again, in a slab with about 7 Å or more of each.", "tests": "On 15 ordered grain boundaries in 11 conductors, 25 Å of each crystal in the slab changed the resistance by at most 0.5%. Relaxing a region about 10 Å thicker around each of those boundaries changed its resistance by at most 2%. As a second code, SIESTA with TBtrans repeated 200 of our smaller ordered boundaries in PBEsol, on the same structures and by the same formula. Of those, 95 had a guest, and 183 were drawn at random. It gave no result on 2 more. Our DFT code's whole resistance differed from SIESTA's by a median 1.3%, and by at most 20%.", "lab_check": "This method missed its lab check. As a share of what measured polycrystals show for each boundary crossed, which is itself uncertain by up to twofold, the median resistance of clean coincidence boundaries was about 90% in Al, 20% in Cu and 20% in Ni. Against less certain measurements it was about 50% in Au and 80% in Mo. Aluminium's coherent twin resisted 9 times as much as in its one measurement, in each of two programs. Earlier studies by this method missed too, as real boundaries in bulk metals resisted more than the calculated ones.", "doubts": ["Some of these results are doubtful; see the notes after them."], "results": {"r²SCAN": {"specific_resistance_fOhm_m2": 1.13, "conductance_per_fOhm_m2": 0.4388, "perfect_crystal's_ballistic_conductance_per_fOhm_m2": 0.87, "percent_of_channels_reflected": 49.6, "program's_estimate_of_the_k_sum's_error_in_the_conductance_percent": 0.6}, "PBEsol": {"specific_resistance_fOhm_m2": 1.02, "conductance_per_fOhm_m2": 0.482, "perfect_crystal's_ballistic_conductance_per_fOhm_m2": 0.951, "percent_of_channels_reflected": 49.3, "program's_estimate_of_the_k_sum's_error_in_the_conductance_percent": 0.6}, "LAK": {"specific_resistance_fOhm_m2": 1.29, "conductance_per_fOhm_m2": 0.3859, "perfect_crystal's_ballistic_conductance_per_fOhm_m2": 0.767, "percent_of_channels_reflected": 49.7, "program's_estimate_of_the_k_sum's_error_in_the_conductance_percent": 0.5}, "PBEsol+SOC": {"specific_resistance_fOhm_m2": 1.23, "conductance_per_fOhm_m2": 0.4045, "perfect_crystal's_ballistic_conductance_per_fOhm_m2": 0.807, "percent_of_channels_reflected": 49.9, "program's_estimate_of_the_k_sum's_error_in_the_conductance_percent": 0.7}}, "range_across_methods_as_percent_of_their_mean": 22.6, "resistivity_that_one_such_boundary_across_a_line_every_10_nm_would_add_uOhm_cm": {"r²SCAN": 11.3, "PBEsol": 10.2, "LAK": 12.9, "PBEsol+SOC": 12.3}, "copper_calculated_likewise": {"boundary": "Σ5 (210)[001] symmetric tilt boundary", "specific_resistance_fOhm_m2": {"r²SCAN": 0.142, "PBEsol": 0.14, "LAK": 0.146}, "this_boundary's_over_that": {"r²SCAN": 8.0, "PBEsol": 7.3, "LAK": 8.8}}, "the_boundary": {"about": "In r²SCAN, for the clean boundary in the periodic bicrystal. A bond joins atoms within 3.83 Å. An atom is disturbed if its neighbours lie, as a root mean square, over a tenth of the shortest bond from their places in either grain.", "lattice_constants_A": [3.169, 3.169, 3.169], "energy_J_m2": 2.387, "excess_volume_A3_per_A2": 0.31, "repeat's_area_A2": 15.9, "the_boundary's_plane_is": "no mirror or glide plane", "disturbed_atoms_per_nm2": 31.5, "net_bonds_missing_per_nm2": 12.6, "shortest_distances_A": {"bicrystal": {"W–W": 2.57}, "bulk": {"W–W": 2.74}}}, "its_electrons": {"method": "r²SCAN", "percent_reflected_at_0.15_eV_below_the_Fermi_level_at_it_and_0.15_eV_above": [50, 50, 50], "least_and_most_Bader_charge_e": {"between_the_crystals": {"W": [-0.06, 0.05]}, "in_the_lower_crystal": {"W": 0.01}}}, "structure": {"repeat_in_the_plane_A": [[3.169, 0.0, 0.0], [1.5845, 5.0106, 0.0]], "lower_crystal": {"fills_the_heights_below_A": 3.663, "vectors_A": [[3.169, 0.0, 0.0], [-1.5845, 5.0106, 0.0], [-1.5845, 2.0042, 1.0021]], "atoms_A": [["W", 1.891, 1.503, 6.168]]}, "atoms_between_A": [["W", 3.475, 2.505, 4.162], ["W", 1.894, 4.507, 5.167], ["W", 1.895, 1.5, 6.165], ["W", 3.474, 3.506, 7.174], ["W", 0.304, 0.499, 8.175], ["W", 1.893, 2.498, 9.161], ["W", 3.475, 4.519, 10.173], ["W", 3.469, 1.493, 11.191], ["W", 1.959, 3.5, 12.11], ["W", 1.584, 0.529, 13.339], ["W", 1.21, 3.5, 14.567], ["W", 2.869, 1.493, 15.486], ["W", 2.863, 4.519, 16.504], ["W", 1.276, 2.498, 17.516], ["W", 2.865, 0.499, 18.502], ["W", 2.864, 3.506, 19.503], ["W", 1.274, 1.5, 20.512], ["W", 4.444, 4.507, 21.51], ["W", 2.863, 2.505, 22.515]], "upper_crystal": {"fills_the_heights_above_A": 23.014, "vectors_A": [[-3.169, 0.0, 0.0], [1.5845, -5.0106, 0.0], [1.5845, -2.0042, 1.0021]], "atoms_A": [["W", 2.863, 3.507, 19.507]]}}, "notes_on_the_results": {"doubts": ["In r²SCAN and PBEsol+SOC: the program didn't reach its target for the k-points."]}, "run_times": ["r²SCAN relaxation between two leads, in our DFT code (33 atoms): 33 s on 16 vCPUs (AMD EPYC).", "r²SCAN transmission in our DFT code (49 atoms): 831 s on 32 vCPUs (AMD EPYC).", "PBEsol transmission in our DFT code (49 atoms): 1,268 s on 32 vCPUs (AMD EPYC).", "LAK transmission in our DFT code (49 atoms): 6,495 s on 32 vCPUs (AMD EPYC).", "PBEsol+SOC transmission in our DFT code (49 atoms): 361 s on one H200."]}